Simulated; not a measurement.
{"formula": "La2Ge3Si", "space_group": "Pmm2", "property": "orbital make-up of the electronic states", "method": {"name": "r²SCAN, with Löwdin's projections of the states", "program": "our DFT code", "known_error": "In our tests on 61 crystals, our DFT code and VASP agreed within 0.05 eV on a centre and 1 point on a share nine times in ten, but another choice of orbitals often changes a share by 10 to 60% of itself, and typically moves a centre by 0.1 eV, or by 0.3 for an early metal's d and 0.7 for a metal's p."}, "notes": ["Our DFT code projects the states on free atoms' orbitals, made orthogonal by Löwdin's method, and our own script averages over energy, so counts and shares are approximate.", "A shell's centre is the mean energy of the middle 80% of its filled states, over all its element's atoms, and its marks are the means around their 10% and 90% points. Its count includes its share of the bonds, so a formally empty shell has one too.", "Energies are from the Fermi level, and states are counted down to −12 eV, or −17 for La 5d, Ge 4s, Ge 4p and Si 3p. A shell may have gaps between its marks, so its centre is a mean and needn't be a level. Weight in a distant band can pull a mark far out, and the centre too.", "Densities of states are of both spins, and are converged to about 5%, except beside narrow peaks and in dips. Those at the Fermi level are averaged over about 0.1 eV, so beside a steep edge they take in its tail.", "The rest of the states lies in shells that aren't named, such as most elements' outer s, or in no orbital, as between the atoms. Most metals' empty p shells aren't projected on, so their neighbours' counts and shares take in part of that weight.", "The d shell of La is wide enough to take in part of the neighbours' states, so its weight in the filled states and at the Fermi level can be too high.", "The f shell of La is empty in the free atom, so its count is mixed in from other states, and its weight in the filled states and at the Fermi level depends much on the projection."], "caution": "The crystal's structure or ground state is in some doubt; see the notes after the results.", "values": {"filled_shells": {"La 5d": {"electrons_per_atom": 2.1, "centre_eV": -2.43, "lower_mark_eV": -8.4, "upper_mark_eV": -0.4}, "La 4f": {"electrons_per_atom": 0.2, "centre_eV": -1.41, "lower_mark_eV": -5.5, "upper_mark_eV": -0.1}, "Ge 4s": {"electrons_per_atom": 1.4, "centre_eV": -8.7, "lower_mark_eV": -11.1, "upper_mark_eV": -2.5}, "Ge 4p": {"electrons_per_atom": 2.7, "centre_eV": -3.31, "lower_mark_eV": -7.8, "upper_mark_eV": -1.0}, "Si 3p": {"electrons_per_atom": 2.7, "centre_eV": -3.55, "lower_mark_eV": -8.5, "upper_mark_eV": -1.1}}, "states_at_the_fermi_level_per_eV_per_atom": 0.54, "mean_states_per_eV_per_atom_in_ranges_from_the_fermi_level": {"−1.5 to 0 eV": 0.45, "−0.3 to 0 eV": 0.57, "0 to 0.3 eV": 0.47, "0 to 1.5 eV": 0.55}, "shares_at_the_fermi_level_percent": {"La 5d": 37, "Ge 4p": 29, "La 4f": 9, "Si 3p": 9, "Ge 4s": 8, "the rest": 8}, "states_at_the_fermi_level_per_eV_per_atom_of_its_element": {"La 5d": 0.6, "La 4f": 0.15, "Ge 4s": 0.085, "Ge 4p": 0.31, "Si 3p": 0.29}}, "structure": {"cell": {"a": 4.083, "b": 4.346, "c": 7.988}, "sites": [["La", "1a", 0, 0, 0], ["La", "1c", 0.5, 0, 0.4909], ["Ge", "1b", 0, 0.5, 0.321], ["Ge", "1b", 0, 0.5, 0.6572], ["Ge", "1d", 0.5, 0.5, 0.8432], ["Si", "1d", 0.5, 0.5, 0.1557]], "relaxed_in": "r²SCAN", "starting_structure": "a calculated one from the Alexandria database"}, "ground_state": {"method": "r²SCAN", "program": "our DFT code", "energy_above_hull_meV_per_atom": 64, "magnetic_order": "none"}, "notes_on_the_results": {"notes": ["Within 1.5 eV of the Fermi level the density of states, per eV and atom and averaged over about 0.1 eV, is highest (0.82) at the upper end of that range. Within 1.5 eV of the Fermi level it is lowest (0.37) at −0.45 eV.", "The remaining notes are on the crystal's structure and ground state.", "Another structure of this formula, one from OQMD in space group Imm2, lies 34 meV per atom below the crystal."]}, "run_times": {"this_property": ["Our DFT code, r²SCAN single point with density of states (6 atoms, 360 k-points, 2,160-point k-mesh for the density of states): 19 s on 16 vCPUs (AMD EPYC)."]}}